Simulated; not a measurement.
{"formula": "Ba2CaPo3", "space_group": "P-3m1", "property": "effective masses", "method": {"name": "r²SCAN+rVV10 without spin–orbit coupling or phonons, as the bare bands' conductivity masses, averaged over each edge's carriers at 300 K", "program": "The DFT code and BoltzTraP2 26.3.1", "known_error": "Without spin–orbit coupling, masses in compounds of Tl, Pb, Bi, Po or At can be far off, and in our tests on two lead chalcogenides were about four times the measured ones or more."}, "notes": ["A carrier's mass is the harmonic mean over directions.", "The distance to the next band is the least at one k-point, among the states within 0.1 eV of the edge.", "Spin–orbit coupling on its heavy atoms can change the masses markedly.", "The remaining notes are on the crystal's structure and ground state.", "Nearly all the compounds of Po from which the hull is built are copies of like elements' compounds, so a missing competing phase is likelier than usual.", "Without spin–orbit coupling, the gap in r²SCAN+rVV10 of a compound of Pb, Bi or Po can be far wider than the real one, as it is in PbTe and Bi₂Te₃.", "With spin–orbit coupling a gap in r²SCAN+rVV10 is usually too narrow, so it needn't be nearer the real one than the gap without."], "structure": {"cell": {"a": 4.898, "c": 12.031}, "sites": [["Ba", "2d", "1/3", "2/3", 0.3231], ["Ca", "1a", 0, 0, 0], ["Po", "1b", 0, 0, 0.5], ["Po", "2d", "1/3", "2/3", 0.8547]], "relaxed_in": "r²SCAN+rVV10", "starting_structure": "a guess, made by putting other elements into another crystal's structure, with its cell estimated from like compounds, by learned potentials and a fit to DFT's volumes"}, "values": {"electron_mass_mₑ": 0.37, "electron_masses_by_direction_mₑ": {"in the ab plane": 0.37, "along c": 0.36}, "electron_density_of_states_mass_mₑ": 0.94, "effective_density_of_conduction_states_at_300_K_per_cm3": 2.3e+19, "conduction_bottom_at": "M", "distance_to_the_next_conduction_band_eV": 1.2, "hole_mass_mₑ": 0.55, "hole_masses_by_direction_mₑ": {"in the ab plane": 0.64, "along c": 0.42}, "hole_density_of_states_mass_mₑ": 0.55, "effective_density_of_valence_states_at_300_K_per_cm3": 1e+19, "valence_top_at": "Γ", "distance_to_the_next_valence_band_eV": 0.0}, "ground_state": {"method": "r²SCAN+rVV10", "program": "dft", "energy_above_hull_meV_per_atom": 19, "magnetic_order": "none"}, "run_times": {"this_property": ["r²SCAN+rVV10 single point with band energies (6 atoms, 50 k-points, bands at 31 k-points): 11 s on 4 vCPUs (AMD EPYC).", "r²SCAN+rVV10 single point with band energies, 5 runs (6 atoms, 50 k-points): from 16 s (bands at 254 k-points) to 26 s (bands at 320 k-points) on 16 vCPUs, summing to 94 s.", "BoltzTraP2, band interpolation and Boltzmann transport (6 atoms, 5 bands, 677 irreducible k-points): 17 s on 4 vCPUs (AMD EPYC).", "Together these used 27 vCPU-minutes."]}}